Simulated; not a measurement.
{"formula": "TbAg2In", "space_group": "Fm-3m", "property": "surface energy and work function", "of": {"face": "(1 0 0)", "terminations": ["2 Ag, with TbIn at 1.74 Å beneath it as cut", "TbIn, with 2 Ag at 1.74 Å beneath it as cut"]}, "method": {"name": "r²SCAN on a slab", "program": "our DFT code", "known_error": "In our r²SCAN tests, work functions were 0.2 eV too low on average and up to 0.7 (37 faces of 16 crystals), and five elements' mean surface energies within 21% of measurement; compounds' are untested."}, "notes": ["The surface stress is rough: in our test on one face of a metal, it went from 0.8 to 1.9 N/m with the mesh and the thickness.", "The cut breaks 16.6 Ag–In (3.01 Å), 16.6 Tb–Ag (3.01 Å), 8.3 Ag–Ag (3.48 Å) and 8.3 Tb–In (3.48 Å) bonds per nm², for the two new faces together.", "The slab's two sides differ, so its energy and stress are their means, and any pair of numbers is in the order of the terminations.", "The slab is bare and stoichiometric. A learned potential (PET-OMat) chose its cut and starting positions, from which r²SCAN relaxed it, with its middle held. A reconstruction may have been missed, and no other thickness was tried.", "The remaining notes are on the crystal's structure and ground state.", "Tb is calculated as trivalent, with its 4f electrons held in the core, so their moment and levels are left out. Its PAW file is pslibrary's, regenerated with an added f projector that was set by agreement with VASP."], "values": {"mean_surface_energy_J_per_m2": 1.24, "work_function_eV": [4.11, 3.62], "mean_tensile_surface_stress_averaged_over_directions_N_per_m": 1.9, "outer_atoms_move_out_from_slab_middle_A": [{"Ag": -0.03}, {"Tb": 0.04, "In": 0.0}]}, "structure": {"cell": {"a": 6.951}, "sites": [["Tb", "4a", 0, 0, 0], ["Ag", "8c", 0.25, 0.25, 0.25], ["In", "4b", 0.5, 0.5, 0.5]], "relaxed_in": "r²SCAN", "starting_structure": "a measured one from the Crystallography Open Database", "slab": {"atoms": 16, "thickness_A": 13.9, "surface_cell": {"a": 4.91, "b": 4.91, "gamma": 90.0}}}, "ground_state": {"method": "r²SCAN", "program": "our DFT code", "energy_above_hull_meV_per_atom": 0, "magnetic_order_without_4f_moments": "none"}, "notes_on_the_results": {"notes": ["Another cut of this face gives 1.23 J/m²."]}, "run_times": {"this_property": ["The learned potential PET-OMat, first guess at the structure, which DFT may not use (4 atoms): 7 s on 4 vCPUs (AMD EPYC).", "The learned potential PET-OMat, screening and relaxations of candidate slabs, 3 runs (at most 112 atoms): from 30 s (1 face) to 1.9 min (8 faces) on 16 vCPUs (AMD EPYC), summing to 2.9 min.", "Our DFT code, r²SCAN relaxation in a fixed cell, 6 runs (cell with vacuum): from 25 s (16 atoms, 64 k-points, 4 steps) to 2.9 min (32 atoms, 40 k-points, 7 steps) on 16 vCPUs (Intel Xeon), summing to 8.4 min.", "Our DFT code, r²SCAN single point, 7 runs: from 28 s (16 atoms, 121 k-points, cell with vacuum) to 2.1 min (32 atoms, 77 k-points, cell with vacuum) on 16 vCPUs (Intel Xeon), summing to 7.4 min.", "Our DFT code, r²SCAN single point, 4 runs: from 49 s (4 atoms, 2,057 k-points) to 3.0 min (4 atoms, 2,376 k-points) on 4 vCPUs (Intel Xeon), summing to 7.0 min.", "Together these used 5.5 vCPU-hours.", "These runs were for 6 cuts of its faces together."]}}